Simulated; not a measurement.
{"formula": "La4Ce3TbN8", "space_group": "R-3m", "property": "band gap", "method": {"name": "HSE06, without phonons or spin–orbit coupling", "program": "our DFT code", "known_error": "In our tests HSE06 left no gap in two magnets that are measured to have one of about 1 eV or more."}, "notes": ["The calculation keeps the crystal's symmetry, so it could miss a gap that needs orbitals or charges to order, or atoms to pair.", "The remaining notes are on the crystal's structure and ground state.", "Tb is calculated as trivalent, with its 4f electrons held in the core, so their moment and levels are left out. Its PAW file is pslibrary's, regenerated with an added f projector that was set by agreement with VASP.", "r²SCAN leaves the 4f electron of trivalent Ce at the Fermi level, which can make an insulator a metal. A partly filled 4f shell has several states in r²SCAN, and a calculation can end in one that is up to 0.1 eV per atom above the lowest.", "r²SCAN can give a metal moments that are too large, or that the real one lacks, and can choose the wrong order."], "caution": "Some of these results are doubtful; see the notes after them.", "structure": {"cell": {"a": 7.276, "c": 17.946}, "sites": [["La", "3a", 0, 0, 0], ["La", "9e", 0.5, 0, 0], ["Ce", "9d", 0.5, 0, 0.5], ["Tb", "3b", 0, 0, 0.5], ["N", "6c", 0, 0, 0.2438], ["N", "18h", 0.1667, 0.8333, 0.0894]], "relaxed_in": "r²SCAN", "starting_structure": "a calculated one from the Alexandria database"}, "values": {"band_gap_eV": 0.0, "sizes_of_the_largest_moments_within_atomic_spheres_μB": {"Ce": 0.8}}, "ground_state": {"method": "r²SCAN", "program": "our DFT code", "energy_above_hull_meV_per_atom": 10, "band_gap_eV": 0.0, "magnetic_order_without_the_4f_moments_of_Tb": "ferromagnetic", "kind_of_order_is_decided_in_this_method": false}, "notes_on_the_results": {"notes": ["Neither spin has a gap at the Fermi level in HSE06.", "HSE06's state is the lower of two that were found with the d or f orbitals filled differently, by 15 meV per atom.", "HSE06's run for the gap ends with other moments than the ground state's: the net moment per formula unit goes from 1.62 to 0.51 μB.", "The remaining notes are on the crystal's structure and ground state.", "The magnetic order is undecided, since the lowest states are too close to rank with confidence."]}, "run_times": {"this_property": ["Our DFT code, HSE06 single point with band energies (16 atoms, 4×4×4 k-mesh, bands at 3 k-points, spin-polarised): 3.7 min on 16 vCPUs (AMD EPYC).", "Our DFT code, HSE06 single point with band energies (16 atoms, 4×4×4 k-mesh, bands at 3 k-points, spin-polarised): 4.3 min on 32 vCPUs (AMD EPYC).", "Our DFT code, PBEsol+U single point, 2 runs (16 atoms, 2×2×2 k-mesh, spin-polarised): 22 to 97 s each on 4 vCPUs (AMD EPYC).", "Our DFT code, PBEsol+U search for the lowest filling of the orbitals (16 atoms, 2×2×2 k-mesh, spin-polarised, light settings): 88 s on 4 vCPUs (AMD EPYC).", "Our DFT code, HSE06 single point with band energies, with its SCF unconverged (16 atoms, 4×4×4 k-mesh, bands at 3 k-points, spin-polarised): 70 s on 32 vCPUs (AMD EPYC).", "Together these used 4.1 vCPU-hours."]}}